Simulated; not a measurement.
{"material": "AlN with Mg on 12.5% of the cation sites and Mo on 4.17% of the cation sites, stress-free", "series": ["AlN with 3n Mg on cation sites and n Mo on cation sites, in a cell of 48 formula units, stress-free: the number n changes"], "method": "Plane-wave PAW DFT in our DFT code, with static nuclei, in a neutral periodic cell of 48 formula units, Al40Mg6Mo2N48. Structures were searched with the learned potential PET-MAD, which also proposed the steps, and relaxed on r²SCAN+rVV10's forces at the k-point (¼, ¼, ¼). Values in r²SCAN, PBEsol and LDA are each relaxed again in that functional, on its own lattice, and HSE06's are single points on the r²SCAN+rVV10 structures. Energies, gaps and charges are taken on four k-points that include Γ, after a search for lower electronic states, which also tries spin in the main method, and in the others if the gap is narrow. A gap is between the last filled and the first empty level there, a defect's included. The smooth cutoff is centred at 570 eV, or 510 eV in HSE06. The cell's size and c/a are free, and it keeps its hexagonal shape. The cations are in one fixed quasi-random arrangement. Coordinations are Hoppe's effective ones, with their weighted bond lengths. The dopants' and vacancies' sites aren't searched again in the reversed state, so it can differ in energy. Uniform reversal is a climbing elastic band on which the columns of atoms along c are held in step. The atoms are otherwise free. A barrier is its top over the starting state. That top wasn't tested for a second unstable direction, so a lower way may lie beside it. The polarisation is half the charge that a reversal moves along c, by Berry phases. Those phases, and the images' and the reversed state's energies, are at (¼, ¼, ¼). The steepest slope is the field along c at which the band's own path would run downhill throughout. Nothing is relaxed in a field, so it only estimates the intrinsic coercive field. Real films switch by nuclei and moving walls, at lower fields. The free path holds no atoms, and its barrier depends on the cell's size. It was searched with PET-MAD, on which its way between the saddles rests. The other methods have only the saddle that is highest in the main one.", "known_errors": ["The checks against measurements give mean differences, for r²SCAN+rVV10 unless another method is named. Our marks were set beforehand. A value's is in brackets, and changes between compositions or stresses have to be within 50% of their size, with 80% going the right way.", "The polarisation, against the remanent one of AlScN, AlBN, AlYN, AlGdN, GaScN and ZnMgO films: 7% off on 15 values (mark 10%); the changes are 37% off; 6 of 6 go the right way. This met our marks.", "The steepest slope of a uniform reversal's energy against its polarisation, in stress-free cells, against alloy films' coercive fields: 4.0 times as large on 9 values (mark 50%). This missed our marks. In clamped AlScN it's 6 times. Films switch by nuclei and moving walls.", "That slope's relative changes, against those of coercive fields: the changes are 39% off; 12 of 14 go the right way. This met our marks.", "Barriers have no measured values. Other dopants weren't checked, nor the effects of vacancies.", "VASP's r²SCAN+rVV10 differs by 1% on 6 barriers (of 228 meV per formula unit on average).", "In undoped crystals, on 24 barriers (of 409 meV per formula unit on average), the differences from the RPA are 3% for r²SCAN+rVV10, 4% for r²SCAN, 8% for PBEsol, 4% for LDA and 2% for HSE06.", "The free path is searched twice, the second time harder, and the lower sound one is kept. ", "Our DFT code warns that the Berry phases' mesh is coarse, but 2×2×4 k-points changed 7 polarisations by 0.2% at most.", "Another quasi-random arrangement of the dopants changed 12 uniform barriers by 4% on average, and 19 meV per formula unit at most."], "starting_state": {"r²SCAN+rVV10": {"a_A": 3.157, "c_A": 4.992, "c_over_a": 1.581, "mean_u": 0.3852, "least_and_most_buckling_of_a_column_A": [0.41, 0.65], "volume_per_cation_site_A3": 21.54, "by_element": {"Al": {"coordination": 3.9, "bond_A": 1.888, "bader_charge_e": 2.5}, "Mg": {"coordination": 3.9, "bond_A": 2.045, "bader_charge_e": 1.7}, "Mo": {"coordination": 3.9, "bond_A": 1.867, "bader_charge_e": 2.27}, "N": {"coordination": 3.8, "bond_A": 1.901, "bader_charge_e": -2.39}}}, "gap_eV": {"r²SCAN+rVV10": 1.08, "HSE06": 1.87}}, "uniform_reversal": {"by the layered hexagonal structure": {"motion": "Each buckled layer flattens, and buckles the other way.", "barrier_meV_per_formula_unit": {"r²SCAN+rVV10": 136.3, "r²SCAN": 145.3, "PBEsol": 109.7, "LDA": 105.2, "HSE06": 136.6}, "polarisation_uC_per_cm2": {"r²SCAN+rVV10": 126.2, "r²SCAN": 126.1, "PBEsol": 125.0, "LDA": 126.7}, "steepest_slope_as_a_field_there_and_back_MV_per_cm": {"r²SCAN+rVV10": [20.0, 20.8], "r²SCAN": [21.2, 22.0], "PBEsol": [16.7, 17.2], "LDA": [16.5, 17.1]}, "reversed_state's_energy_meV_per_formula_unit": {"r²SCAN+rVV10": 2.6, "r²SCAN": 2.2, "PBEsol": 2.9, "LDA": 3.2}, "r²SCAN+rVV10": {"anions'_mean_travel_against_the_cations_A": 1.13, "effective_charge_of_an_anion_over_that_travel_e": -3.0, "images": {"charge_switched_uC_per_cm2": [0.0, 8.3, 20.2, 37.7, 61.8, 92.3, 129.1, 165.0, 194.2, 217.0, 233.3, 244.5, 252.4], "energy_meV_per_formula_unit": [0.0, 12.2, 43.3, 86.1, 122.6, 135.7, 131.1, 136.5, 123.2, 87.0, 45.4, 14.7, 2.6], "largest_force_left_eV_per_A": 0.07}}, "top": {"r²SCAN+rVV10": {"a_A": 3.298, "c_A": 4.325, "c_over_a": 1.311, "mean_u": 0.5311, "least_and_most_buckling_of_a_column_A": [-0.17, 0.12], "volume_per_cation_site_A3": 20.37, "by_element": {"Al": {"coordination": 4.2, "bond_A": 1.924, "bader_charge_e": 2.52}, "Mg": {"coordination": 4.5, "bond_A": 2.063, "bader_charge_e": 1.71}, "Mo": {"coordination": 4.2, "bond_A": 1.908, "bader_charge_e": 2.29}, "N": {"coordination": 4.2, "bond_A": 1.936, "bader_charge_e": -2.41}}}, "gap_eV": {"r²SCAN+rVV10": 0.68, "HSE06": 1.38}}}}, "lowest_free_path_found": {"search": "PET-MAD relaxed 10 paths, towards 1 reversed state. The one that was kept, by its r²SCAN+rVV10 top, began as the route by the layered hexagonal structure, taken by single columns. It has 17 high summits in PET-MAD, of which r²SCAN+rVV10 refined 1.", "barrier_meV_per_formula_unit": {"r²SCAN+rVV10": 73.6, "r²SCAN": 70.2, "PBEsol": 71.9, "LDA": 74.9, "HSE06": 70.3}, "r²SCAN+rVV10": {"barrier_eV_per_cell": 3.53, "barrier_over_the_lowest_uniform_one": 0.54, "columns_at_the_top": {"under a fifth of the way": 14, "on their way": 1, "over four fifths of the way": 9}}, "top": {"r²SCAN+rVV10": {"a_A": 3.164, "c_A": 5.058, "c_over_a": 1.598, "mean_u": 0.4797, "least_and_most_buckling_of_a_column_A": [-0.65, 0.69], "volume_per_cation_site_A3": 21.93, "by_element": {"Al": {"coordination": 3.9, "bond_A": 1.885, "bader_charge_e": 2.5}, "Mg": {"coordination": 3.9, "bond_A": 2.042, "bader_charge_e": 1.7}, "Mo": {"coordination": 3.9, "bond_A": 1.866, "bader_charge_e": 2.27}, "N": {"coordination": 3.8, "bond_A": 1.897, "bader_charge_e": -2.39}}}, "gap_eV": {"r²SCAN+rVV10": 1.03, "HSE06": 1.82}}}, "changes": {"from": "AlN, stress-free", "the barrier to uniform reversal by the layered hexagonal structure, in meV per formula unit": {"r²SCAN+rVV10": -89.9, "r²SCAN": -89.5, "PBEsol": -84.8, "LDA": -88.9, "HSE06": -87.0, "methods_agree_on_the_sign": "yes"}, "the barrier on the lowest free path found, in meV per formula unit": {"r²SCAN+rVV10": -21.4, "r²SCAN": -21.2, "PBEsol": -20.6, "LDA": -21.1, "HSE06": -21.7, "methods_agree_on_the_sign": "yes"}, "the polarisation that reverses by the layered hexagonal structure, in μC/cm²": {"r²SCAN+rVV10": -8.8, "r²SCAN": -8.6, "PBEsol": -8.8, "LDA": -9.3, "methods_agree_on_the_sign": "yes"}}, "r²SCAN+rVV10_structure_at_the_top_by_the_layered_hexagonal_structure": {"cell_A": [[9.894, 0.0, 0.0], [0.0, 11.425, 0.0], [0.0, 0.0, 8.65]], "fractional_positions": {"Al": "0.0041 0.0013 0.9662; 0.1653 0.2513 0.9603; 0.9995 0.1656 0.2093; 0.1651 0.4135 0.2164; 0.0007 0.0022 0.4585; 0.1626 0.2508 0.4645; 0.9970 0.1650 0.7158; 0.1586 0.4129 0.7086; 0.0020 0.5019 0.9661; 0.1674 0.7496 0.9622; 0.0044 0.6695 0.2104; 0.1659 0.9164 0.2146; 0.9989 0.5019 0.4583; 0.1657 0.7514 0.4619; 0.0004 0.6687 0.7153; 0.1626 0.9159 0.7102; 0.3270 0.0030 0.9644; 0.4944 0.2475 0.9752; 0.3274 0.1658 0.2148; 0.4987 0.4113 0.2104; 0.4983 0.2462 0.4495; 0.3290 0.1645 0.7096; 0.3301 0.4996 0.9978; 0.4993 0.7437 0.9756; 0.4971 0.9206 0.2340; 0.5010 0.7475 0.4470; 0.4984 0.9160 0.6924; 0.8369 0.2535 0.9657; 0.6705 0.1670 0.2277; 0.6705 0.9989 0.4566; 0.8372 0.2539 0.4581; 0.6711 0.1673 0.6989; 0.8369 0.4181 0.7182; 0.6678 0.4997 0.9846; 0.8346 0.7436 0.9669; 0.8387 0.9149 0.2286; 0.6721 0.5003 0.4394; 0.8347 0.7450 0.4572; 0.6659 0.6759 0.7184; 0.8380 0.9141 0.6991", "Mg": "0.3287 0.0008 0.4625; 0.3298 0.6678 0.2181; 0.3312 0.5016 0.4646; 0.3355 0.6745 0.7140; 0.8386 0.4162 0.2081; 0.6684 0.6691 0.2090", "Mo": "0.5030 0.4150 0.7153; 0.6667 0.0002 0.9692", "N": "0.9987 0.0021 0.2235; 0.1626 0.2474 0.2292; 0.9971 0.1657 0.4826; 0.1538 0.4116 0.4845; 0.9946 0.0005 0.7362; 0.1636 0.2463 0.7306; 0.9989 0.1673 0.9769; 0.1667 0.4151 0.9748; 0.0109 0.5057 0.2264; 0.1568 0.7577 0.2281; 0.9983 0.6654 0.4823; 0.1539 0.9161 0.4805; 0.0002 0.5021 0.7341; 0.1553 0.7566 0.7332; 0.9998 0.6666 0.9777; 0.1659 0.9186 0.9798; 0.3333 0.0022 0.2187; 0.5012 0.2445 0.2231; 0.3332 0.1783 0.4807; 0.5177 0.4058 0.4857; 0.3361 0.9995 0.7371; 0.5035 0.2436 0.7377; 0.3306 0.1688 0.9790; 0.5001 0.4118 0.9740; 0.3345 0.4830 0.2169; 0.5020 0.7637 0.2155; 0.3356 0.6781 0.4780; 0.5126 0.9150 0.4734; 0.3391 0.4849 0.7174; 0.5116 0.7638 0.7464; 0.3319 0.6616 0.9763; 0.5053 0.9251 0.9838; 0.6703 0.0019 0.2271; 0.8341 0.2408 0.2276; 0.6665 0.1653 0.4748; 0.8318 0.4183 0.4903; 0.6700 0.0025 0.7317; 0.8299 0.2488 0.7322; 0.6659 0.1661 0.9823; 0.8327 0.4170 0.9666; 0.6565 0.4927 0.2235; 0.8434 0.7551 0.2280; 0.6671 0.6632 0.4884; 0.8335 0.9176 0.4745; 0.6607 0.5030 0.7378; 0.8345 0.7542 0.7326; 0.6700 0.6628 0.9701; 0.8298 0.9161 0.9837"}}, "run_times": ["one route's r²SCAN+rVV10 relaxations and elastic bands in our DFT code, with starts and steps from PET-MAD (96 atoms): 1,781 s on 8 vCPUs (Intel Xeon).", "a search for paths with PET-MAD, and its r²SCAN+rVV10 saddles in our DFT code, 2 runs (96 atoms): 3,257 to 3,860 s each on 16 vCPUs (AMD EPYC, Intel Xeon).", "r²SCAN+rVV10 single points in our DFT code, with a search for lower electronic states and Bader charges (96 atoms): 1,493 s on 8 vCPUs (Intel Xeon).", "the phases, bands and saddle relaxed again in r²SCAN, in our DFT code, with steps from PET-MAD (96 atoms): 739 s on 8 vCPUs (Intel Xeon).", "r²SCAN single points in our DFT code, with a search for lower electronic states (96 atoms): 417 s on 8 vCPUs (AMD EPYC).", "the phases, bands and saddle relaxed again in PBEsol, in our DFT code, with steps from PET-MAD (96 atoms): 347 s on 8 vCPUs (AMD EPYC).", "PBEsol single points in our DFT code, with a search for lower electronic states (96 atoms): 500 s on 8 vCPUs (Intel Xeon).", "the phases, bands and saddle relaxed again in LDA, in our DFT code, with steps from PET-MAD (96 atoms): 345 s on 8 vCPUs (Intel Xeon).", "LDA single points in our DFT code, with a search for lower electronic states (96 atoms): 423 s on 8 vCPUs (Intel Xeon).", "HSE06 single points in our DFT code, with a search for lower electronic states (96 atoms): 105 s on one H100.", "r²SCAN+rVV10 single points in our DFT code, with a search for lower electronic states and Berry phases (96 atoms): 746 s on 8 vCPUs (Intel Xeon).", "r²SCAN single points in our DFT code, with a search for lower electronic states and Berry phases (96 atoms): 548 s on 8 vCPUs (Intel Xeon).", "PBEsol single points in our DFT code, with a search for lower electronic states and Berry phases (96 atoms): 126 s on 8 vCPUs (Intel Xeon).", "LDA single points in our DFT code, with a search for lower electronic states and Berry phases (96 atoms): 128 s on 8 vCPUs (Intel Xeon)."]}